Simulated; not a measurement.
{"film": "amorphous InGaZnO₄ of low density (4.75 g/cm³)", "defect": "one F in place of an O", "series": "F atoms in place of O in amorphous InGaZnO₄ of low density (4.75 g/cm³), from site to site", "method": "Plane-wave PAW DFT in our DFT code, at the one k-point (¼, ¼, ¼) and at the film's own fixed lattice. r²SCAN found the structures, with the middle of a smooth cutoff at 330 eV in the searches and then at 540 eV. HSE06, DD-PBE0 and HISS are single points at those structures, at 510 eV. DD-PBE0 has 1/ε∞ = 0.337 of exact exchange, by the film's calculated ε∞, and HISS is a double range-separated hybrid. An even number of electrons was relaxed without spin, and then tested for a lower magnetic state in r²SCAN, but not in the hybrids. \"HSE06, relaxed\" is no single point, but has each structure converged again in HSE06. At each charge DFT relaxed starting structures about the site. Where a first round of those gave a form of the wanted sort, with an even number of electrons, a learned potential proposed more. The lowest form of that sort was taken, which needn't be the lowest in the cell. Where hops were searched, it then settled, step by step, into any lower minimum that it reaches with its charge kept, either over less than 0.2 eV or, if that minimum is no hop away, by a way no higher than its lowest hop. The film wasn't annealed about it. At +1 it's the ion F⁻ at the chosen O's site, or within 2.5 Å of it. At −1, r²SCAN searched for a form that traps two further electrons on metals, of which one lies within 4.2 Å of that site or of the ion. Where there is none, or the level (+1/−1) lies over the conduction edge, it's a shallow donor as far as this search shows, and any such trap is at most metastable. Its starts had the ion at or beside its site, so that form and level are for an ion that has had no time to diffuse away. Parting into a neutral vacancy and a distant ion is often lower, and is estimated apart, where both were calculated. That adds the vacancy's formation energy to that of the added ion that is its cell's lowest in r²SCAN, with no interaction or barrier. Charge 0 wasn't searched, since all three traps of one electron that we tested gave it to the band in a larger cell. A formation energy has the Fermi level at the same method's conduction edge, counts F from ½F₂ and O from ½O₂ at rest, and has Kumagai and Oba's correction for a charge's images. A level (q/q′) is the Fermi level at which those charges' lowest forms tie. Unless they say otherwise, levels are counted from the same method's conduction edge in the perfect cell, with its atoms at rest, so a positive one is in the band. The valence edge is that cell's highest filled level, and a level under it means that the holes would rather be in the band. Two charges' forms may lie at different places, and what is calculated from both then includes the energy of that move. The edges are from a 2×2×2 mesh through Γ. Electrons that spread over more than a quarter of the atoms are the band's, and give no value. Atoms' charges and spins, lengths and harmonic wavenumbers are r²SCAN's, the last with all but the defect's own atoms held. A free energy adds the ideal gases, those atoms' modes and an O₂'s spin states, less the chosen O's three modes for each O of the film that those atoms include or replace, and no other change in the film's vibrations or edges. To see whether the glass itself had relaxed, each of r²SCAN's forms was undone and relaxed, which can miss a gain. A form one hop away wasn't, and may include one. It's the end of a hop that was recorded, and others may end lower. In, Ga and Zn count as bonded to O, F or N within 2.65, 2.35 and 2.5 Å, and to Cl within 0.35 more. Two anions are bonded within 2.1 Å, or 2.3 with Cl. A metal's count of O leaves out an added O₂. Its bond to O is broken or made if it passes that length by 0.15 Å on both sides. Coordinates are in Å from the middle of the defect's anions, or from the O that has most of a lone hole, as are a form's distances to the chosen site and to other forms. The film's change leaves out any atom that is added or taken out, with its bonds.", "film's_making": "The film is modelled by 8 cubic, periodic and stoichiometric cells of 168 atoms, with no surface and no hydrogen of their own. A learned potential cooled each from a melt, at 10 K/ps from 1,900 to 700 K, in a swollen box that it then released, which left it less dense, with wider voids. r²SCAN relaxed the cells to zero pressure, though a cube keeps a shear stress of about 1 GPa, and aged them: it put a vacancy (neutral, and +2) or a proton at each O, or a hydride beside each metal atom, relaxed, undid that and relaxed again, and kept any form that was over 0.04 eV lower with no O–O or metal–metal bond. A wider search can still find lower ones. A sputtered or ALD film isn't made so, and its structure may differ.", "known_errors": "At 30 sites of ten such defects in three compositions, r²SCAN's search was repeated with up to twice the starts and other random shakes. Of their 55 forms, 51 kept their energy within 0.05 eV. The other four differed by 0.3 to 0.5 eV (20 to 35% of r²SCAN's mean gap), two each way, so a search can miss a lower form. The two that fell were among the five traps beside F or Cl, so the level (+1/−1) may well be too high, there by 0.15 eV. In cells four times as large, relaxed again in r²SCAN at the lower cutoff and with no new search, 55 formation energies moved by 0.13 eV, and 39 levels by 0.12 (root mean squares; both about 9% of that gap). Those of charged added O, of two holes and of two trapped electrons moved by up to 0.5. At the same structures, 16 r²SCAN levels differed in VASP by 0.04 eV, and 47 formation energies by 0.08 (root mean squares; 3 and 6% of that gap). From each method's conduction edge, 27 two-electron levels of added O, and of N, F or Cl in an O's place, lay on average 0.60 eV higher in r²SCAN than in the RPA with G₀W₀'s edge, and 0.42 higher in HSE06 (20 and 14% of G₀W₀'s gap). DD-PBE0's and HISS's differed from the RPA's by 2 and 4% of it (root mean squares).", "lab_check": "No energy or level of this defect in an amorphous film was compared with a measurement, so those and their trends with composition are unchecked. In crystals, the enthalpies of making ZnF₂ and GaF₃ from their metals' oxides and F₂, with O₂ given off, were compared with measured ones, at 298 K and with r²SCAN's harmonic modes. HSE06's were 2.5% off (0.05 eV for each F; a root mean square), within our bar of 0.2 eV, r²SCAN's and DD-PBE0's 3%, and HISS's 6%. In crystalline In₂O₃ and ZnO, r²SCAN's search found no form that traps further electrons. That agrees with measured films of In₂O₃ and (Mg,Zn)O, in which F is a shallow donor, though most of their F gives no carrier. HSE06's gap of amorphous InGaZnO₄ is 21% under measured ones, and DD-PBE0's and HISS's are 8 to 9% over.", "cell": {"atoms": "In24 Ga24 Zn24 O96", "side_Å": 13.71, "film's_density_g/cm³": 4.75}, "site": "cell 4, site 97 (In2Zn), an O that was chosen at random, apart from its cell's others", "that_O_in_the_perfect_film": {"its_metals_(and_how_many_O_each_has)": "Zn at 2.06 Å (4 O), In at 2.07 Å (4 O), In at 2.09 Å (5 O)", "Bader_charge_e": -1.24, "electron's_potential_energy_over_the_mean_at_O_eV": 0.13, "atoms_within_3.5_Å_of_it_xyz": "O 0.00 0.00 0.00; Zn 0.60 0.12 1.97; In 2.00 0.35 -0.41; In -1.49 -0.80 -1.23; O 1.99 1.35 1.41; O 0.78 -1.92 1.95; Zn -1.14 -2.02 1.71; O -2.75 -0.98 0.58; O 2.66 -1.64 -0.51; O -0.30 -2.25 -2.26; O -2.35 0.44 -2.53"}, "cell's_gap_eV": {"r²SCAN": 1.08, "HSE06": 2.24, "DD-PBE0": 3.78, "HISS": 3.04, "HSE06, relaxed": 2.31}, "calculated_static_permittivity_in_the_correction": 8.0, "charges": [{"charge": "+1", "starting_structures": "25", "it_is": "a fluoride ion", "its_anions": [{"atom": "F", "its_metals_(and_how_many_O_each_has)": "In at 2.10 Å (3 O), In at 2.21 Å (4 O)", "Bader_charge_e": -0.78}], "from_the_chosen_site_Å": 0.52, "film's_change": {"furthest_move": "Zn by 0.42 Å"}, "atoms_within_3.5_Å_xyz": "F 0.00 0.00 0.00; In 2.07 0.33 0.14; In -1.77 -0.94 -0.93; Zn 0.85 0.12 2.80; O -0.43 -2.33 -1.79; O 1.82 1.41 1.88; O 2.58 -1.65 0.01; O 0.76 -1.77 2.40; O -2.74 -0.98 1.05; Zn -1.18 -1.99 2.21; O -2.38 0.54 -2.07", "its_own_atoms'_wavenumbers_cm⁻¹": [412, 189, 129], "formation_energy_eV": {"r²SCAN": -1.09, "HSE06": -0.93, "DD-PBE0": -0.38, "HISS": -0.72, "HSE06, relaxed": -0.9}, "of_which_the_images'_correction_in_r²SCAN_eV": 0.16, "to_add_for_a_free_energy_eV": {"against": "1 bar of F₂ and 0.2 bar of O₂", "100 °C": -0.07, "250 °C": -0.1, "400 °C": -0.14}}, {"charge": "−1", "starting_structures": "38, of which 14 shared their charge with a band, or had no bond to hold it", "it_is": "a fluoride ion, with two electrons trapped near it", "its_anions": [{"atom": "F", "its_metals_(and_how_many_O_each_has)": "Zn at 2.02 Å (3 O), Zn at 2.20 Å (4 O), In at 2.31 Å (2 O)", "Bader_charge_e": -0.8}], "trapped_electrons": {"in_a_bond_whose_level_is_mixed_with_r²SCAN's_highest_valence_state,_or_lies_under_it": "In with 2 O (and gains 0.57 e), In with 3 O (and gains 0.52 e)", "closest_of_those_metals": "In–In at 2.72 Å, against 3.76 in the perfect film"}, "from_the_chosen_site_Å": 0.86, "film's_change": {"furthest_move": "In by 1.36 Å", "move_over_0.5_Å": "1 In", "bonds_broken": "2 In–O"}, "atoms_within_3.5_Å_xyz": "F 0.00 0.00 0.00; Zn 1.41 0.03 1.45; Zn -0.62 -1.91 0.90; In 0.16 -0.12 -2.30; O -2.31 -1.12 0.00; O 1.34 -1.96 1.29; In 2.61 0.42 -1.26; O 2.58 1.28 0.66; O -1.38 -1.10 2.62; Ga -2.79 -0.36 1.58", "its_own_atoms'_wavenumbers_cm⁻¹": [325, 256, 169], "trapped_electrons'_Kohn–Sham_level_from_the_conduction_edge_eV": {"DD-PBE0": -3.24, "HISS": -2.47}, "formation_energy_eV": {"r²SCAN": -0.77, "HSE06": -1.07, "DD-PBE0": -1.67, "HISS": -1.3, "HSE06, relaxed": -1.1}, "of_which_the_images'_correction_in_r²SCAN_eV": 0.14, "to_add_for_a_free_energy_eV": {"against": "1 bar of F₂ and 0.2 bar of O₂", "100 °C": -0.06}}], "between_the_charges'_forms_in_r²SCAN_Å": {"+1 and −1": 1.3}, "levels_from_the_conduction_edge_eV": {"(+1/−1)": {"r²SCAN": 0.16, "HSE06": -0.07, "DD-PBE0": -0.65, "HISS": -0.29, "HSE06, relaxed": -0.1}}, "stablest_of_these_charges_at_the_conduction_edge,_before_any_hop": {"r²SCAN": "+1", "HSE06": "−1", "DD-PBE0": "−1", "HISS": "−1", "HSE06, relaxed": "−1"}, "those_methods_agree_on_it": false, "formation_energy_of_this_site's_bare_vacancy,_before_any_settling_elsewhere,_by_charge_eV": {"+2": {"r²SCAN": 3.17, "HSE06": 3.51, "DD-PBE0": 4.76, "HISS": 4.3, "HSE06, relaxed": 3.56}, "0": {"r²SCAN": 2.54, "HSE06": 2.26, "DD-PBE0": 2.36, "HISS": 2.56, "HSE06, relaxed": 2.26}}, "energy_of_filling_it_from_½F₂,_with_electrons_at_the_conduction_edge_eV": {"from charge 0 to +1": {"r²SCAN": -3.63, "HSE06": -3.19, "DD-PBE0": -2.75, "HISS": -3.28, "HSE06, relaxed": -3.16}, "from charge +2 to +1": {"r²SCAN": -4.26, "HSE06": -4.44, "DD-PBE0": -5.14, "HISS": -5.02, "HSE06, relaxed": -4.46}}, "if_it_parts_into_that_vacancy_and_a_distant_ion": {"added_ions_compared_in_this_cell": 2, "formation_energy_of_the_lowest_at_−1_eV": {"r²SCAN": -3.72, "HSE06": -3.87, "DD-PBE0": -4.59, "HISS": -4.44, "HSE06, relaxed": -3.92}, "its_sum_with_the_neutral_vacancy's_eV": {"r²SCAN": -1.18, "HSE06": -1.62, "DD-PBE0": -2.22, "HISS": -1.89, "HSE06, relaxed": -1.66}, "that_sum_over_the_searched_form_at_−1_eV": {"r²SCAN": -0.41, "HSE06": -0.55, "DD-PBE0": -0.55, "HISS": -0.59, "HSE06, relaxed": -0.56}, "level_(+1/−1)_with_that_sum,_from_the_conduction_edge_eV": {"r²SCAN": -0.05, "HSE06": -0.34, "DD-PBE0": -0.92, "HISS": -0.58, "HSE06, relaxed": -0.38}}, "notes": ["In r²SCAN it's a shallow donor here, unless the ion can leave its site behind, and this form at −1 is at most metastable."], "note_on_the_runs": "A run of rough relaxations has up to four, with the time of all and the steps of the longest.", "run_times": ["rough r²SCAN relaxations of a search, in our DFT code, 22 runs (168 atoms): 109 to 2,055 s each on 4 vCPUs (AMD EPYC, Intel Xeon).", "relaxations with a learned potential, and not DFT (168 atoms): 6 s on one shared H100.", "r²SCAN relaxation and single point, in our DFT code, 2 runs (168 atoms): 417 to 629 s each on 8 vCPUs (Intel Xeon).", "single points in HSE06, DD-PBE0, HISS, with the search for lower states, in our DFT code, 3 runs (168 atoms): 44 to 54 s each on one H100.", "HSE06 relaxation and single point, in our DFT code, 3 runs (168 atoms): 24 to 29 s each on one H100.", "r²SCAN force constants by finite differences, in our DFT code, 3 runs (168 atoms): 287 to 726 s each on 8 vCPUs (Intel Xeon).", "the molecule F₂ in each method, with its modes, in our DFT code (2 atoms): 210 s on 8 vCPUs (Intel Xeon).", "the molecule O₂ in each method, in our DFT code (2 atoms): 75 s on one H200.", "rough r²SCAN relaxations of a search, in our DFT code (168 atoms): 8 s on one H200.", "r²SCAN relaxation and single point, in our DFT code (168 atoms): 14 s on one H200.", "single points in r²SCAN, HSE06, DD-PBE0, HISS, with the search for lower states, in our DFT code (168 atoms): 135 s on one H200.", "single points in HSE06, with the search for lower states, in our DFT code (168 atoms): 42 s on one H200."]}